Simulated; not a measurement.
{"series": "Wet etching by H₃PO₄, with 3 further water molecules: Si(NH₂)₃ bound to N", "what_changes": "the group that leaves", "about": "These values are gathered from the members' own records, and the series may have further members that aren't given here. A pair of members is compared in the methods that have both. The methods disagree on it if two put it in opposite orders, each by more than any stated margin, and it's otherwise too close to tell if one is within that margin. Signs are counted likewise. A percentage is null where the mean size is within the margin. Agreement between methods doesn't show that they're right.", "quantities": [{"quantity": "the free-energy barrier at 25 °C, in kJ/mol, as the largest rise from the separate reactants, their complex or an intermediate", "methods_and_checks": ["Each cluster is a free molecule, whose name gives the bond that breaks after a dash, or as atoms 1 and 2 of its SMILES, and one step's rate isn't a film's etch rate. The functionals' values are def2-TZVPD single points by PySCF 2.15.1, in SMD water unless another continuum is named, on B3LYP-D4's structures, which a learned potential proposed, and with B3LYP-D4's vibrations. Any CCSD(T) is Psi4 1.11's DLPNO, with MP2's correction to the basis limit and ωB97M-V's solvation. The separate reactants are the cluster alone, and the etchant with its waters, each at 1 mol/L but for water, which is pure. Every method's barrier is along the path whose top is the lowest found by ωB97M-V, though it may start from a minimum beside that path, and every method's highest free energy is on that same path, which needn't be the lowest by the other methods. These calculations missed their check against measurements. ωB97M-V's barriers are 13 kJ/mol (17%) off on average for molecules in water, and order 49 of 53 clearly different pairs rightly, but its differences are about as far off as the measured ones are large. Against films' etch rates it's 27 kJ/mol (30%) off for Si, Ge and their compounds, and 44 (54%) too low for metals' oxides. It orders only 24 of 35 clear pairs of films rightly, and wrongly makes nitride faster than silica in dilute HF, and Ge slower than Si in H₂O₂."]}, {"quantity": "the path's highest free energy above the separate reactants at 25 °C, in kJ/mol", "methods_and_checks": ["Each cluster is a free molecule, whose name gives the bond that breaks after a dash, or as atoms 1 and 2 of its SMILES, and one step's rate isn't a film's etch rate. The functionals' values are def2-TZVPD single points by PySCF 2.15.1, in SMD water unless another continuum is named, on B3LYP-D4's structures, which a learned potential proposed, and with B3LYP-D4's vibrations. Any CCSD(T) is Psi4 1.11's DLPNO, with MP2's correction to the basis limit and ωB97M-V's solvation. The separate reactants are the cluster alone, and the etchant with its waters, each at 1 mol/L but for water, which is pure. Every method's barrier is along the path whose top is the lowest found by ωB97M-V, though it may start from a minimum beside that path, and every method's highest free energy is on that same path, which needn't be the lowest by the other methods. These calculations missed their check against measurements. ωB97M-V's barriers are 13 kJ/mol (17%) off on average for molecules in water, and order 49 of 53 clearly different pairs rightly, but its differences are about as far off as the measured ones are large. Against films' etch rates it's 27 kJ/mol (30%) off for Si, Ge and their compounds, and 44 (54%) too low for metals' oxides. It orders only 24 of 35 clear pairs of films rightly, and wrongly makes nitride faster than silica in dilute HF, and Ge slower than Si in H₂O₂."], "members": [{"member": "Si(NH₂)₃–NH₂", "ωB97M-V": 2.7, "PBE0-D3(BJ)": -4.7, "r²SCAN-D4": -5.8, "LC-ωPBE-D3(BJ)": -2.1, "CCSD(T)": 8.0, "ωB97M-V in C-PCM": 14.3}, {"member": "Si(NH₂)₃–NHSiH₃", "ωB97M-V": 7.8, "PBE0-D3(BJ)": 4.6, "r²SCAN-D4": 4.5, "LC-ωPBE-D3(BJ)": 4.6, "CCSD(T)": 16.0, "ωB97M-V in C-PCM": 18.1}, {"member": "Si(NH₂)₃–N(SiH₃)₂", "ωB97M-V": 8.5, "PBE0-D3(BJ)": 6.0, "r²SCAN-D4": 5.2, "LC-ωPBE-D3(BJ)": 4.5, "ωB97M-V in C-PCM": 20.5}, {"member": "Si(NH₂)₃–NHSi(NH₂)₃", "ωB97M-V": -2.0, "PBE0-D3(BJ)": -12.5, "r²SCAN-D4": -12.5, "LC-ωPBE-D3(BJ)": -11.9, "ωB97M-V in C-PCM": 14.7}, {"member": "Si(NH₂)₃–NHSi(OH)₃", "ωB97M-V": 3.1, "PBE0-D3(BJ)": -1.5, "r²SCAN-D4": -4.5, "LC-ωPBE-D3(BJ)": -1.3, "ωB97M-V in C-PCM": 1.4}, {"member": "Si(NH₂)₃–NHSiF₃", "ωB97M-V": 22.1, "PBE0-D3(BJ)": 20.7, "r²SCAN-D4": 14.6, "LC-ωPBE-D3(BJ)": 19.4, "ωB97M-V in C-PCM": 43.7}, {"member": "Si(NH₂)₃–NHSi(CH₃)₃", "ωB97M-V": 1.2, "PBE0-D3(BJ)": -6.4, "r²SCAN-D4": -6.3, "LC-ωPBE-D3(BJ)": -7.1, "ωB97M-V in C-PCM": 22.2}, {"member": "Si(NH₂)₃–NHCH₃", "ωB97M-V": -6.2, "PBE0-D3(BJ)": -12.3, "r²SCAN-D4": -13.9, "LC-ωPBE-D3(BJ)": -11.4, "ωB97M-V in C-PCM": 7.0}, {"member": "Si(NH₂)₃–N(CH₃)₂", "ωB97M-V": -4.8, "PBE0-D3(BJ)": -7.8, "r²SCAN-D4": -12.4, "LC-ωPBE-D3(BJ)": -8.9, "ωB97M-V in C-PCM": 11.2}, {"member": "Si(NH₂)₃–N(CH₃)SiH₃", "ωB97M-V": 8.4, "PBE0-D3(BJ)": 4.4, "r²SCAN-D4": 3.4, "LC-ωPBE-D3(BJ)": 1.4, "ωB97M-V in C-PCM": 22.2}, {"member": "Si(NH₂)₃–NHBH₂", "ωB97M-V": 29.1, "PBE0-D3(BJ)": 20.6, "r²SCAN-D4": 15.0, "LC-ωPBE-D3(BJ)": 19.6, "ωB97M-V in C-PCM": 51.6}], "agreement": {"margin": 4.0, "all methods": {"on_each_member's_sign": {"agree": 4, "disagree": 5, "too_close_to_tell": 2}, "on_each_pair's_order": {"agree": 31, "disagree": 6, "too_close_to_tell": 18}}, "PBE0-D3(BJ) against ωB97M-V": {"on_each_member's_sign": {"agree": 7, "disagree": 0, "too_close_to_tell": 4}, "on_each_pair's_order": {"agree": 42, "disagree": 0, "too_close_to_tell": 13}, "mean_difference": -5.35, "mean_absolute_difference_as_percent_of_the_mean_size": 61.3, "mean_absolute_difference_in_changes_between_members_as_percent_of_their_mean_size": 28.0}, "r²SCAN-D4 against ωB97M-V": {"on_each_member's_sign": {"agree": 6, "disagree": 0, "too_close_to_tell": 5}, "on_each_pair's_order": {"agree": 44, "disagree": 0, "too_close_to_tell": 11}, "mean_difference": -7.51, "mean_absolute_difference_as_percent_of_the_mean_size": 86.1, "mean_absolute_difference_in_changes_between_members_as_percent_of_their_mean_size": 28.0}, "LC-ωPBE-D3(BJ) against ωB97M-V": {"on_each_member's_sign": {"agree": 6, "disagree": 0, "too_close_to_tell": 5}, "on_each_pair's_order": {"agree": 41, "disagree": 0, "too_close_to_tell": 14}, "mean_difference": -5.74, "mean_absolute_difference_as_percent_of_the_mean_size": 65.8, "mean_absolute_difference_in_changes_between_members_as_percent_of_their_mean_size": 24.1}, "ωB97M-V in C-PCM against ωB97M-V": {"on_each_member's_sign": {"agree": 5, "disagree": 2, "too_close_to_tell": 4}, "on_each_pair's_order": {"agree": 36, "disagree": 4, "too_close_to_tell": 15}, "mean_difference": 14.3, "mean_absolute_difference_as_percent_of_the_mean_size": 167.3, "mean_absolute_difference_in_changes_between_members_as_percent_of_their_mean_size": 61.7}, "CCSD(T) against ωB97M-V": {"on_each_member's_sign": {"agree": 1, "disagree": 0, "too_close_to_tell": 1}, "on_each_pair's_order": {"agree": 1, "disagree": 0}, "mean_difference": 6.75, "mean_absolute_difference_as_percent_of_the_mean_size": 128.6, "mean_absolute_difference_in_changes_between_members_as_percent_of_their_mean_size": 56.9}}}, {"quantity": "the free energy of the whole reaction with the neutral reagent, between separate molecules with no explicit water at 25 °C, in kJ/mol", "methods_and_checks": ["Each cluster is a free molecule, whose name gives the bond that breaks after a dash, or as atoms 1 and 2 of its SMILES, and one step's rate isn't a film's etch rate. The functionals' values are def2-TZVPD single points by PySCF 2.15.1, in SMD water unless another continuum is named, on B3LYP-D4's structures, which a learned potential proposed, and with B3LYP-D4's vibrations. Any CCSD(T) is Psi4 1.11's DLPNO, with MP2's correction to the basis limit and ωB97M-V's solvation. The separate reactants are the cluster alone, and the etchant with its waters, each at 1 mol/L but for water, which is pure.", "Against eight measured equilibria, ωB97M-V's net reactions are 28 kJ/mol (109%) too favourable for the four in which HF replaces a borate's OH, and 6 (47%) off on average for the rest."], "members": [{"member": "Si(NH₂)₃–NH₂", "note": "The form of N[Si](N)(N)OP(=O)(O)O that is used has NH₃(Si) and O(P) in place of the named form's NH₂(Si) and OH(P), since none was found that is clearly lower by ωB97M-V.", "ωB97M-V": -85.9, "PBE0-D3(BJ)": -88.6, "r²SCAN-D4": -91.3, "LC-ωPBE-D3(BJ)": -91.4, "CCSD(T)": -85.3, "ωB97M-V in C-PCM": -76.3}, {"member": "Si(NH₂)₃–NHSiH₃", "note": "The form of N[Si](N)(N)OP(=O)(O)O that is used has NH₃(Si) and O(P) in place of the named form's NH₂(Si) and OH(P), since none was found that is clearly lower by ωB97M-V.", "ωB97M-V": -74.6, "PBE0-D3(BJ)": -76.4, "r²SCAN-D4": -79.8, "LC-ωPBE-D3(BJ)": -78.6, "CCSD(T)": -73.0, "ωB97M-V in C-PCM": -64.8}, {"member": "Si(NH₂)₃–N(SiH₃)₂", "note": "The form of N[Si](N)(N)OP(=O)(O)O that is used has NH₃(Si) and O(P) in place of the named form's NH₂(Si) and OH(P), since none was found that is clearly lower by ωB97M-V.", "ωB97M-V": -74.5, "PBE0-D3(BJ)": -75.7, "r²SCAN-D4": -80.7, "LC-ωPBE-D3(BJ)": -76.0, "CCSD(T)": -74.6, "ωB97M-V in C-PCM": -64.7}, {"member": "Si(NH₂)₃–NHSi(NH₂)₃", "note": "The form of N[Si](N)(N)OP(=O)(O)O that is used has NH₃(Si) and O(P) in place of the named form's NH₂(Si) and OH(P), since none was found that is clearly lower by ωB97M-V.", "ωB97M-V": -78.3, "PBE0-D3(BJ)": -80.1, "r²SCAN-D4": -83.8, "LC-ωPBE-D3(BJ)": -81.9, "CCSD(T)": -77.9, "ωB97M-V in C-PCM": -69.6}, {"member": "Si(NH₂)₃–NHSi(OH)₃", "note": "The form of N[Si](N)(N)OP(=O)(O)O that is used has NH₃(Si) and O(P) in place of the named form's NH₂(Si) and OH(P), since none was found that is clearly lower by ωB97M-V.", "ωB97M-V": -74.1, "PBE0-D3(BJ)": -71.5, "r²SCAN-D4": -75.7, "LC-ωPBE-D3(BJ)": -76.5, "CCSD(T)": -73.1, "ωB97M-V in C-PCM": -65.2}, {"member": "Si(NH₂)₃–NHSiF₃", "note": "The form of N[Si](N)(N)OP(=O)(O)O that is used has NH₃(Si) and O(P) in place of the named form's NH₂(Si) and OH(P), since none was found that is clearly lower by ωB97M-V.", "ωB97M-V": -73.4, "PBE0-D3(BJ)": -75.8, "r²SCAN-D4": -78.3, "LC-ωPBE-D3(BJ)": -78.3, "CCSD(T)": -73.6, "ωB97M-V in C-PCM": -64.0}, {"member": "Si(NH₂)₃–NHSi(CH₃)₃", "note": "The form of N[Si](N)(N)OP(=O)(O)O that is used has NH₃(Si) and O(P) in place of the named form's NH₂(Si) and OH(P), since none was found that is clearly lower by ωB97M-V.", "ωB97M-V": -76.6, "PBE0-D3(BJ)": -78.4, "r²SCAN-D4": -82.8, "LC-ωPBE-D3(BJ)": -79.7, "CCSD(T)": -75.8, "ωB97M-V in C-PCM": -68.8}, {"member": "Si(NH₂)₃–NHCH₃", "note": "The form of N[Si](N)(N)OP(=O)(O)O that is used has NH₃(Si) and O(P) in place of the named form's NH₂(Si) and OH(P), since none was found that is clearly lower by ωB97M-V.", "ωB97M-V": -91.6, "PBE0-D3(BJ)": -94.1, "r²SCAN-D4": -97.1, "LC-ωPBE-D3(BJ)": -96.5, "CCSD(T)": -90.8, "ωB97M-V in C-PCM": -76.5}, {"member": "Si(NH₂)₃–N(CH₃)₂", "note": "The form of N[Si](N)(N)OP(=O)(O)O that is used has NH₃(Si) and O(P) in place of the named form's NH₂(Si) and OH(P), since none was found that is clearly lower by ωB97M-V.", "ωB97M-V": -103.0, "PBE0-D3(BJ)": -105.6, "r²SCAN-D4": -109.5, "LC-ωPBE-D3(BJ)": -107.4, "CCSD(T)": -102.0, "ωB97M-V in C-PCM": -82.5}, {"member": "Si(NH₂)₃–N(CH₃)SiH₃", "note": "The form of N[Si](N)(N)OP(=O)(O)O that is used has NH₃(Si) and O(P) in place of the named form's NH₂(Si) and OH(P), since none was found that is clearly lower by ωB97M-V.", "ωB97M-V": -83.4, "PBE0-D3(BJ)": -86.2, "r²SCAN-D4": -90.1, "LC-ωPBE-D3(BJ)": -87.2, "CCSD(T)": -82.3, "ωB97M-V in C-PCM": -71.9}, {"member": "Si(NH₂)₃–NHBH₂", "note": "The form of N[Si](N)(N)OP(=O)(O)O that is used has NH₃(Si) and O(P) in place of the named form's NH₂(Si) and OH(P), since none was found that is clearly lower by ωB97M-V.", "ωB97M-V": -92.0, "PBE0-D3(BJ)": -94.7, "r²SCAN-D4": -97.8, "LC-ωPBE-D3(BJ)": -98.4, "CCSD(T)": -90.2, "ωB97M-V in C-PCM": -82.4}], "agreement": {"margin": 4.0, "all methods": {"on_each_member's_sign": {"agree": 11, "disagree": 0}, "on_each_pair's_order": {"agree": 35, "disagree": 0, "too_close_to_tell": 20}}, "PBE0-D3(BJ) against ωB97M-V": {"on_each_member's_sign": {"agree": 11, "disagree": 0}, "on_each_pair's_order": {"agree": 40, "disagree": 0, "too_close_to_tell": 15}, "mean_difference": -1.79, "mean_absolute_difference_as_percent_of_the_mean_size": 2.7, "mean_absolute_difference_in_changes_between_members_as_percent_of_their_mean_size": 12.7}, "r²SCAN-D4 against ωB97M-V": {"on_each_member's_sign": {"agree": 11, "disagree": 0}, "on_each_pair's_order": {"agree": 40, "disagree": 0, "too_close_to_tell": 15}, "mean_difference": -5.41, "mean_absolute_difference_as_percent_of_the_mean_size": 6.6, "mean_absolute_difference_in_changes_between_members_as_percent_of_their_mean_size": 12.3}, "LC-ωPBE-D3(BJ) against ωB97M-V": {"on_each_member's_sign": {"agree": 11, "disagree": 0}, "on_each_pair's_order": {"agree": 39, "disagree": 0, "too_close_to_tell": 16}, "mean_difference": -4.05, "mean_absolute_difference_as_percent_of_the_mean_size": 4.9, "mean_absolute_difference_in_changes_between_members_as_percent_of_their_mean_size": 15.2}, "CCSD(T) against ωB97M-V": {"on_each_member's_sign": {"agree": 11, "disagree": 0}, "on_each_pair's_order": {"agree": 40, "disagree": 0, "too_close_to_tell": 15}, "mean_difference": 0.8, "mean_absolute_difference_as_percent_of_the_mean_size": 1.0, "mean_absolute_difference_in_changes_between_members_as_percent_of_their_mean_size": 6.6}, "ωB97M-V in C-PCM against ωB97M-V": {"on_each_member's_sign": {"agree": 11, "disagree": 0}, "on_each_pair's_order": {"agree": 36, "disagree": 0, "too_close_to_tell": 19}, "mean_difference": 11.0, "mean_absolute_difference_as_percent_of_the_mean_size": 13.3, "mean_absolute_difference_in_changes_between_members_as_percent_of_their_mean_size": 32.6}}}]}